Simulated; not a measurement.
{"formula": "FeZrF6", "space_group": "P-1", "property": "dielectric response", "method": {"name": "r²SCAN+U (U = 2.5 eV on Fe) finite displacements for the vibrations and the Born charges, by forces and Berry phases, and HSE06 perturbation theory for the electronic permittivity, at 0 K, in its magnetic order", "program": "dft", "known_error": "In our tests of this method on magnetic insulators in which HSE06 gave a value, most of them with a U, the electronic permittivity was typically 5% from the measured one (12 crystals, whose mean errors reached 10%), and the static one typically 7% (15, many measured at room temperature, whose mean errors reached 21%)."}, "notes": ["Perturbation theory here doesn't take r²SCAN with spin, so the electronic permittivity is HSE06's, on the same structure.", "The indices and the reflectance, at normal incidence, hold well below the gap and above the vibrations, and the polarisability is by Clausius and Mossotti's relation. A single permittivity is a mean over directions, and the single index and the reflectance follow from the mean electronic permittivity. The principal indices are listed lowest first, and the birefringence is their spread.", "Tensors have x along a and y in the plane of a and b, and a Born tensor is that of the atom at its site's listed position, with a row for each direction of the field. An element's sites are numbered in the structure's order.", "The listed frequencies are harmonic, at Γ and transverse, with each degenerate set given once. Stability away from Γ wasn't calculated.", "The remaining notes are on the crystal's structure and ground state.", "In our tests on five chlorides and bromides, the gap in r²SCAN with a U was up to 1.5 eV too narrow. We have tested no fluoride, whose gap may be several eV too narrow.", "r²SCAN+U can choose the wrong magnetic order, or give one to a crystal that really has none.", "With a U, an order of the d orbitals can distort a crystal far more than it really does."], "structure": {"cell": {"a": 5.452, "b": 5.506, "c": 5.688, "alpha": 90.55, "beta": 118.15, "gamma": 119.57}, "sites": [["Fe", "1a", 0, 0, 0], ["Zr", "1g", 0, 0.5, 0.5], ["F", "2i", 0.0839, 0.8356, 0.7477], ["F", "2i", 0.0937, 0.7473, 0.2574], ["F", "2i", 0.4908, 0.6544, 0.745]], "relaxed_in": "r²SCAN+U (U = 2.5 eV on Fe)", "starting_structure": "a calculated one from the Materials Project"}, "values": {"static_permittivity": 6.33, "electronic_permittivity": 2.14, "ionic_permittivity": 4.2, "refractive_index": 1.46, "principal_refractive_indices": [1.453, 1.462, 1.469], "birefringence": 0.016, "reflectance_below_the_gap": 0.035, "electronic_polarisability_Å3_per_formula_unit": 8.14, "static_permittivity_tensor": [[6.57, -0.42, -0.49], [-0.42, 6.02, 0.29], [-0.49, 0.29, 6.41]], "electronic_permittivity_tensor": [[2.13, 0.01, 0.01], [0.01, 2.13, -0.01], [0.01, -0.01, 2.15]], "born_charges_e": [{"site": "Fe", "mean": 2.49, "tensor": [[2.53, 0.17, -0.13], [-0.29, 2.37, 0.07], [-0.14, 0.04, 2.57]]}, {"site": "Zr", "mean": 4.73, "tensor": [[4.73, -0.26, 0.03], [0.31, 4.7, -0.03], [0.02, -0.05, 4.76]]}, {"site": "F1", "mean": -1.22, "tensor": [[-1.37, 0.5, 0.68], [0.5, -1.03, -0.47], [0.66, -0.48, -1.24]]}, {"site": "F2", "mean": -1.2, "tensor": [[-0.68, -0.1, 0.1], [-0.13, -1.7, 0.79], [0.12, 0.8, -1.21]]}, {"site": "F3", "mean": -1.2, "tensor": [[-1.57, -0.36, -0.73], [-0.38, -0.8, -0.34], [-0.72, -0.31, -1.22]]}], "infrared_active_frequencies_cm-1": [122, 132, 147, 162, 180, 183, 282, 285, 310, 485, 498, 500], "permittivity_that_each_adds": [0.06, 0.28, 0.03, 0.92, 0.64, 0.76, 0.13, 0.08, 0.06, 0.43, 0.39, 0.41], "other_optical_frequencies_cm-1": [74, 75, 147, 225, 230, 242, 440, 480, 634], "highest_polar_longitudinal_frequency_cm-1": 644}, "ground_state": {"method": "r²SCAN+U", "program": "dft", "energy_above_hull_meV_per_atom": 20, "magnetic_order": "antiferromagnetic"}, "notes_on_the_results": {"notes": ["Of the 4.20 that the ions add to the mean permittivity, 0.92 comes from the vibration at 162 cm⁻¹ (kinetic energy 60% F, 22% Fe and 18% Zr), 0.76 from that at 183 cm⁻¹ (66% F, 18% Fe and 15% Zr) and 0.64 from that at 180 cm⁻¹ (54% F, 27% Fe and 19% Zr). The lowest vibration that adds 0.1 or more is at 132 cm⁻¹ (95% F), and adds 0.28. The polar vibrations' mean frequency, weighted by what each adds and taken over inverse squares, is 200 cm⁻¹.", "The lowest optical vibration's kinetic energy is 100% F, and the highest one's 100% F.", "The structure's symmetry forbids piezoelectricity.", "For comparison, the crystal was relaxed again and calculated wholly in PBEsol, with a U of 3.5 eV on Fe. Its volume there is 8.7% larger, and its space group is Immm. That gives a mean electronic permittivity of 2.25 and a static one of 6.37, with the lowest vibration at 17 cm⁻¹. That relaxation, and any run in PBEsol with phonons or Berry phases, count in this record's times, but not in its values.", "The remaining notes are on the crystal's structure and ground state.", "The crystal's relaxation began in space group R-3 with 8 atoms in the primitive cell, and didn't keep that symmetry."]}, "run_times": {"this_property": ["r²SCAN+U finite-difference Γ-point phonons with their ground state (16 atoms, 40 k-points, spin-polarised): 28 min on 16 vCPUs (AMD EPYC).", "r²SCAN+U single point with Berry-phase polarisation, 25 runs (16 atoms, 60 k-points, spin-polarised): 42 s to 2.1 min each on 16 vCPUs (AMD EPYC), summing to 37 min.", "HSE06 single point (16 atoms, 12 k-points, spin-polarised): 4.3 min on 16 vCPUs (AMD EPYC).", "HSE06 DFPT permittivity and Born charges with their ground state (16 atoms, 12 k-points, spin-polarised): 10 min on 16 vCPUs (AMD EPYC).", "PBEsol+U single point, 4 runs (16 atoms, spin-polarised): from 11 s (24 k-points, light settings) to 25 s (40 k-points) on 4 vCPUs (AMD EPYC), summing to 77 s.", "PBEsol+U search for the lowest filling of the orbitals, 2 runs (16 atoms, 12 k-points, spin-polarised, light settings): 57 to 80 s each on 4 vCPUs (AMD EPYC).", "PBEsol+U relaxation, 3 runs (16 atoms, spin-polarised): from 36 s (168 k-points, 2 steps) to 51 s (40 k-points, 14 steps) on 16 vCPUs (AMD EPYC), summing to 2.1 min.", "PBEsol+U single point with band energies, 2 runs (16 atoms, 168 k-points, spin-polarised): 18 s (bands at 51 k-points) and 19 s (bands at 146 k-points) on 16 vCPUs (AMD EPYC).", "PBEsol+U DFPT Γ-point phonons, permittivity and Born charges with their ground state (16 atoms, 32 k-points, spin-polarised): 16 min on 16 vCPUs (AMD EPYC).", "Together these used 26 vCPU-hours."]}}